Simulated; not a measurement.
{"formula": "CsCdBr3", "space_group": "P6_3/mmc", "property": "point defect", "of": {"defect": "Cs on Cd's site"}, "method": {"name": "r²SCAN+rVV10 supercell at one k-point, searched from several starting structures in PBEsol, corrected for its size, and set against HSE06's band edges", "program": "VASP 6.6.1, with our DFT code for the band edges and the permittivity, and pydefect 0.10.1 for the correction", "known_error": "This sort of defect wasn't checked systematically, but donors' levels deeper than 0.1 eV were 0.4 eV from measured ones on average, and anion vacancies' 0.6 eV, and localised holes were up to 0.8 eV too deep; formation energies were 0.5 eV off for Schottky and Frenkel pairs, nearly all in halides, and a like calculation of neutral oxygen vacancies was 0.8 eV off."}, "notes": ["Charges from +1 to −1 were calculated, in a supercell of 50 atoms whose images lie 10.1 Å apart. There, at one mean-value k-point, away from Γ, VASP relaxed eleven defect structures with PBEsol, and then, with r²SCAN+rVV10, the best at each charge that the defect held. A relaxation stops, often at its first step in the second functional, once it is predicted to gain under 4 meV more in the first or 8 meV in the second, and that gain is counted. One that runs out of steps may have up to 50 meV left. The size correction (after Kumagai and Oba) uses a static permittivity of 6.8 to 10.9 by axis.", "The remaining notes are on the crystal's structure and ground state.", "The gap of a halide in r²SCAN+rVV10 is typically 25 to 35% too narrow, by our tests."], "caution": "Some of these results are doubtful; see the notes after them.", "values": {"host_band_gap_eV": 4.12, "stable_charges": [0, -1], "further_charges_may_be_stable": true, "transition_levels": [{"charges": "0/-1", "above_valence_band_eV": 1.33, "below_conduction_band_eV": 2.79, "kind": "hole localised at the defect"}], "formation_energy_with_fermi_level_at_valence_band_top_eV": {"0": 2.26, "-1": 3.59}, "formation_energy_with_fermi_level_in_mid_gap_eV": 1.53, "growth_for_these_energies": {"favours_the_defect": "most", "chemical_potentials_from_elements_at_0_K_eV": {"Cs": -3.04, "Cd": -1.21}, "in_equilibrium_with": ["Br₂ gas at 1000 K and 1 bar", "solid CsBr from the Materials Project"]}, "opposite_growth": {"chemical_potentials_from_elements_at_0_K_eV": {"Cs": -2.77, "Cd": 0.0}, "in_equilibrium_with": ["elemental Cd", "solid CdBr₂ from the Materials Project"], "adds_to_formation_energy_eV": 0.94}, "unpaired_electrons": {"0": 1, "-1": 0}, "capture_of_a_carrier": {"charge_before": 0, "captures": "electron", "zero_phonon_line_eV": 2.79, "relaxation_energy_eV": 1.52, "mean_phonon_energy_meV": 17, "huang_rhys_factor": null, "classical_barrier_to_nonradiative_capture_eV": 0.27, "emission_peak_if_radiative_eV": 1.27, "emission_width_at_300_K_eV": 0.67}}, "structure": {"cell": {"a": 7.637, "c": 6.656}, "sites": [["Cs", "2c", "1/3", "2/3", 0.25], ["Cd", "2a", 0, 0, 0], ["Br", "6h", 0.8321, 0.6642, 0.25]], "relaxed_in": "r²SCAN+rVV10", "starting_structure": "a measured one from the Crystallography Open Database"}, "ground_state": {"method": "r²SCAN+rVV10", "program": "our DFT code", "energy_above_hull_meV_per_atom": 0, "magnetic_order": "none"}, "notes_on_the_results": {"notes": ["Aligned by the mean electrostatic potential, HSE06's valence-band top lies 0.41 eV below r²SCAN+rVV10's, and its conduction-band bottom 0.19 eV above r²SCAN+rVV10's, whose gap is 3.51 eV with the supercell's settings. Unless it is said below, a deep level stays put while those edges move, so its depth changes by that edge's shift.", "At the level (0/−1) the hole is localised on a pair of Br that were 3.83 Å apart. Its energy is taken from the orbital that it empties, in the distorted cell with that orbital filled, since r²SCAN would spread it out, and moves with the valence-band top from r²SCAN to HSE06. It isn't known whether the defect can turn positive, since no starting structure put a second hole into the first one's distortion.", "At a charge of −1, it has 6 Br at 3.29 Å and 2 Cd at 3.56 Å, where Cd had 6 Br at 2.78 Å and 2 Cd at 3.33 Å. At a charge of 0 the defect has the localised hole. It is shared by two Br, which close from 3.83 to 2.85 Å and hold 49% and 44% of its orbital.", "At a charge of 0 the defect can capture an electron from the conduction-band bottom, which frees 2.79 eV. The atoms then move, by 24.8 amu^½ Å in mass-weighted distance, and give 1.52 eV to phonons, so the emission peaks at 1.27 eV. Of that relaxation, 0.28 eV is the correction for the cell's size, mostly for the ions' polarisation beyond it. The motion and its forces are only those within the cell. By the forces that set off that motion, the phonons' mean energy is 17 meV, and so the Huang–Rhys factor is 89. That makes the band 0.38 eV wide at half its height in the cold, and 0.67 eV at 300 K. The two states' parabolas cross 0.27 eV up, which is the classical barrier to capture without light. Any error in HSE06's gap passes into these energies. Stiff modes rule the phonons' mean energy, and far softer ones the atoms' motion, so that Huang–Rhys factor can't be trusted. The electron is taken from its band's edge, though by this method it first traps itself in this crystal, by 0.41 eV, which would lower the zero-phonon line by as much. In our tests in GaN, this method's emission peaks were 0.15 to 0.9 eV too low.", "By this method a hole also traps itself in the perfect crystal, by 0.40 eV, so no more than the rest of its depth binds it to the defect.", "Br₂ is taken as no richer than at 1000 K and 1 bar, and all else is at 0 K. With the Fermi level less than 0.53 eV below the conduction-band bottom its energy is below zero, so it would form until it had pushed the Fermi level back. The supercell's shape and volume were held, and the strain around this Cs reaches its images, so the formation energies may be too high or too low.", "Only the nearest neighbours are listed, so longer bonds may be left out. HSE06 often makes so wide a gap too narrow, by a few tenths of an eV or, in the widest, by over 2 eV, so levels may lie further from one edge or both than is given, and one just inside the true gap may be missed. The edges' error also passes into the formation energies of charged states, and of those with a shallow or localised carrier.", "The remaining notes are on the crystal's structure and ground state.", "The crystal's relaxation began in space group P6_3mc with 10 atoms in the primitive cell, and ended within 0.03 Å of the higher symmetry of space group P6_3/mmc."]}, "run_times": {"this_property": ["Our DFT code, r²SCAN single point, 2 runs (10 atoms): 8 s (36 k-points) and 14 s (150 k-points) on 4 vCPUs (AMD EPYC).", "Our DFT code, r²SCAN single point with band energies, 2 runs (10 atoms, 36 k-points): 10 s (bands at 8 k-points) and 17 s (bands at 40 k-points) on 4 vCPUs (AMD EPYC).", "Our DFT code, HSE06 single point with band energies (10 atoms, 3×3×3 k-mesh, bands at 1 k-point): 64 s on 16 vCPUs (Intel Xeon).", "Our DFT code, r²SCAN single point with band energies (10 atoms, 80 k-points, bands at 4 k-points): 14 s on 4 vCPUs (Intel Xeon 6975P-C).", "Our DFT code, r²SCAN DFPT Γ-point phonons, permittivity and Born charges with their ground state (10 atoms, 36 k-points, further k-points of its own for the field's response): 2.8 min on 4 vCPUs (Intel Xeon Platinum 8175M).", "pydefect, finite-size charge corrections, 15 runs: 2 to 4 s each on 4 vCPUs (AMD EPYC), summing to 39 s.", "Its runs, timed or not, include those on the perfect crystal, and any on an element, but not those behind its hull of competing phases."]}}